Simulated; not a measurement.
{"formula": "Cs2CmCl8", "space_group": "C2/m", "property": "relaxed structure and formation energy", "method": {"name": "r²SCAN+rVV10", "program": "dft", "known_error": "On compounds of Pa to Cm in our tests, with or without rVV10, it missed over 50 measured formation enthalpies by 0.07 to 0.08 eV per atom and 147 volumes by 2.2% on average."}, "notes": ["DFT took every step of the relaxation. No distortion of lower symmetry was looked for, except any that an order of spins or orbitals brings, so the crystal may be unstable against one.", "The values with spin–orbit coupling rest on a further run, with no atom moved and the spins started along c. All the others leave it out. With Pa to Cm we haven't tested the coupling's effect on the formation energy against measurement, and it can differ much between functionals and between programs.", "The hull is built from a list of measured and predicted phases of these elements, in the same method. Most of those were relaxed by a learned potential and then loosely by DFT, which in a few left the potential's cell as it was.", "In our tests the cohesive energies of Th to Cm missed by up to 1 eV per atom.", "The density takes Cm's mass number as 247.", "The states at the Fermi level are averaged over about 0.1 eV.", "A label such as Cl1 counts that element's sites, in the structure's order.", "The formation energy is relative to bcc Cs, antiferromagnetic distorted double hcp Cm and Cl₂ molecules.", "Nearly all the compounds of Cm from which the hull is built are copies of like elements' compounds, so a missing competing phase is likelier than usual.", "A partly filled 5f shell has several states in r²SCAN, and a calculation can end in one that is up to 0.1 eV per atom above the lowest, with another gap and another ranking of the magnetic orders.", "The moments on curium are the spins alone, without the orbital moment, which opposes the spin and is usually as large or larger. The real moments on curium, and their order, may be quite different, or they may vanish.", "Curium has no stable isotope, so this crystal is radioactive."], "caution": "Some of these results are doubtful; see the notes after them.", "values": {"formation_energy_eV_per_atom": -1.788, "energy_above_hull_meV_per_atom": 122, "cohesive_energy_eV_per_atom": 3.26, "band_gap_eV": 0.0, "states_at_fermi_level_per_eV_per_atom": 0.46, "unenhanced_sommerfeld_coefficient_mJ_per_K2_per_mol_of_atoms": 1.08, "density_g_per_cm3": 3.58, "volume_Å3_per_atom": 33.6, "magnetic_order": "ferromagnetic", "kind_of_order_is_decided_in_this_method": false, "net_moment_μB_per_formula_unit": 6.0, "formation_energy_with_spin_orbit_eV_per_atom": -1.792, "band_gap_with_spin_orbit_eV": 0.0, "states_at_fermi_level_with_spin_orbit_per_eV_per_atom": 0.53, "dimensions_of_bonding": 3, "is_polar": false, "nearest_neighbours_Å": {"Cl–Cl": 2.08, "Cm–Cl": 2.64, "Cs–Cl": 3.35}, "neighbours": {"Cs": "9 Cl at 3.35 to 3.71 Å", "Cm": "6 Cl (4 at 2.64 and 2 at 2.65 Å) [CmCl₆ octahedron, angles 80 to 100°]", "Cl1": "1 Cm at 2.65 Å, 1 Cl at 2.75 Å and 1 Cs at 3.35 Å", "Cl2": "2 Cl at 2.08 and 2.75 Å (174° apart) and 2 Cs at 3.58 and 3.60 Å", "Cl3": "1 Cm at 2.64 Å and 3 Cs (1 at 3.53, 1 at 3.59 and 1 at 3.71 Å)"}, "lowest_mixture_of_other_formulas": [{"formula": "CsCl3", "space_group": "Pnma", "share_of_atoms": 0.545, "formation_energy_eV_per_atom": -1.332, "structure_is_by_analogy": true}, {"formula": "CsCm2Cl7", "space_group": "Pnma", "share_of_atoms": 0.455, "formation_energy_eV_per_atom": -2.602, "structure_is_by_analogy": true}], "energy_above_that_mixture_meV_per_atom": 122}, "structure": {"cell": {"a": 10.301, "b": 8.959, "c": 8.613, "beta": 111.56}, "sites": [["Cs", "4i", 0.227, 0, 0.6385], ["Cm", "2a", 0, 0, 0], ["Cl", "4i", 0.2683, 0, 0.0423], ["Cl", "4i", 0.4301, 0, 0.3768], ["Cl", "8j", 0.048, 0.1888, 0.2507]], "relaxed_in": "r²SCAN+rVV10", "before_relaxation": {"source": "a guess, made by putting other elements into a known structure and scaling its cell", "space_group": "C2/m", "cell": {"a": 13.208, "b": 9.62, "c": 8.043, "beta": 119.69}, "sites": [["Cs", "4i", 0.2748, 0, 0.6668], ["Cm", "2a", 0, 0, 0], ["Cl", "4i", 0.2058, 0, 0.0197], ["Cl", "4i", 0.4232, 0, 0.3779], ["Cl", "8j", 0.0768, 0.1906, 0.2712]]}}, "notes_on_the_results": {"notes": ["The crystal's relaxation moved far from the starting structure.", "Another structure of this formula, one built by analogy with a form of Cs₂CeCl₈, in space group C2/m too but with its atoms arranged differently, lies 20 meV per atom below the crystal. That structure has a formation energy of −1.808 eV per atom and 33.6 Å³ per atom, and is listed with 11 atoms in its primitive cell. On its own mesh of k-points, that structure's gap is zero in r²SCAN+rVV10 (a full calculation may find another magnetic order, and a gap that differs by about 1 eV).", "The magnetic order is undecided, since the lowest states are too close to rank with confidence.", "Any gap is under 0.05 eV. Its Fermi level lies about 0.2 eV below a gap of about 2.8 eV, with 1 hole between them for every 11 atoms. r²SCAN puts the filled 5f levels of curium too high and the empty ones too low, which can close a gap, and then makes its magnetic order unreliable. Such salts are usually insulators, so the real crystal may well have a gap.", "r²SCAN+rVV10 can choose the wrong magnetic order in a metal."]}, "run_times": {"relaxation_and_ground_state": ["r²SCAN+rVV10 single point (11 atoms, 24 k-points, spin-polarised): 1.9 min on 4 vCPUs (Intel Xeon).", "r²SCAN+rVV10 single point, 18 runs (spin-polarised): from 18 s (11 atoms, 75 k-points, light settings) to 5.0 min (22 atoms, 150 k-points) on 16 vCPUs (Intel Xeon), summing to 17 min.", "r²SCAN+rVV10 relaxation, 2 runs (11 atoms, spin-polarised): 98 s (147 k-points, 2 steps) and 13 min (105 k-points, 25 steps) on 16 vCPUs (Intel Xeon).", "r²SCAN+rVV10 single point with band energies, 2 runs (11 atoms, 300 k-points, spin-polarised): 91 s (bands at 174 k-points) and 92 s (bands at 37 k-points) on 16 vCPUs (Intel Xeon).", "r²SCAN+rVV10 single point with density of states (11 atoms, 75 k-points, 600-point k-mesh for the density of states, spin-polarised): 70 s on 16 vCPUs (Intel Xeon).", "r²SCAN+rVV10+SOC single point with density of states (11 atoms, 75 k-points, 600-point k-mesh for the density of states): 13 min on 16 vCPUs (Intel Xeon).", "Together these used 13 vCPU-hours."]}}